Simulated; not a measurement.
{"formula": "P2Se3", "space_group": "P2_1/c", "property": "refractive index and optical absorption", "method": {"name": "r²SCAN+rVV10 by independent particles, moved to HSE06's gap, without excitons, local fields, phonons or spin–orbit coupling", "program": "dft", "known_error": "In our tests on 54 crystals with direct gaps over 1.2 eV, it missed the refractive index measured below the gap by 3% on average, while Abbe numbers were about a quarter too high, and absorption near the edge was often only half the measured."}, "notes": ["Local fields would lower the index and the absorption most for light polarised perpendicular to its layers. In our tests on four layered semiconductors, that index less the one within the layers was 0.2 to 0.6 too high, so a large birefringence may be half the real one, and a small one many times too small or of the wrong sign.", "The onsets share the error of HSE06's gap. In our tests on 150 semiconductors to which it gave 1 to 4 eV, HSE06 missed the measured gap by 0.3 eV on average, and was up to about 1 eV too narrow in ionic ones.", "Coordinates of k are in the reciprocal axes of the conventional cell.", "The remaining notes are on the crystal's structure and ground state.", "The gap in r²SCAN+rVV10 is typically 20 to 30% too narrow, by our tests."], "values": {"refractive_index_at_long_wavelengths": 2.8, "electronic_permittivity": 7.84, "refractive_index_at_589_nm": 3.09, "refractive_index_at_589_nm_by_polarisation": {"along b": 2.85, "along a": 3.04, "perpendicular to the ab plane": 3.36}, "birefringence_at_long_wavelengths": 0.412, "birefringence_at_589_nm": 0.504, "abbe_number": null, "onset_of_direct_absorption_at_1_per_μm_eV": 2.66, "onset_above_band_gap_eV": 0.18, "onset_of_direct_absorption_at_10_per_μm_eV": 2.8, "direct_absorption_at_589_nm_per_μm": 0, "efficiency_of_an_ideal_solar_cell_0.5_μm_thick_by_direct_absorption_percent": 8.9}, "structure": {"cell": {"a": 4.422, "b": 9.961, "c": 12.255, "beta": 110.57}, "sites": [["P", "4e", 0.0948, 0.1793, 0.4884], ["P", "4e", 0.3672, 0.2015, 0.7689], ["Se", "4e", 0.1653, 0.6272, 0.5941], ["Se", "4e", 0.2782, 0.0997, 0.3477], ["Se", "4e", 0.5197, 0.2065, 0.1239]], "relaxed_in": "r²SCAN+rVV10", "starting_structure": "a guess, made by putting other elements into another crystal's structure, and relaxing or resizing it with learned potentials"}, "ground_state": {"method": "r²SCAN+rVV10", "program": "dft", "energy_above_hull_meV_per_atom": 0, "magnetic_order": "none"}, "notes_on_the_results": {"notes": ["Every transition is moved up by 0.59 eV, which makes the least direct gap 2.64 eV, as in HSE06. The band gap in HSE06 is 2.48 eV, and without phonons nothing is absorbed between the two.", "The transition across r²SCAN+rVV10's least direct gap, at a point near k = (0.1, 0.21, −0.43), is weak: its Kane energy 2|p|²/m is 0.14 eV, as a mean over polarisations. The first transition at that point whose mean Kane energy is 1 eV or more lies 1.07 eV higher.", "The polarisations' onsets lie close together: their spread, from where one reaches 1 per μm to where all do, is 0.07 eV.", "Up to 10 eV, the mean ε₂, smoothed, has a peak of 13 at 4.2 eV.", "The mean index rises by 0.3432 from 656 to 486 nm, for an Abbe number of 6.1, which doesn't count, since the crystal absorbs at or near those wavelengths.", "Sunlight (AM1.5G) offers 6.4 mA/cm² above the band gap of 2.48 eV, of which a film 500 nm thick on a mirror, with no reflection at its front, absorbs 4.5 by direct transitions. With only the radiative loss of a perfect absorber with that gap, a film's efficiency would be 8.9%.", "The remaining notes are on the crystal's structure and ground state.", "Only estimates put some other structures of this formula higher, so one may still be lower. They rest on stored DFT results in the DFT code's r²SCAN and the DFT code's r²SCAN+rVV10, shifted by a fit to the scale of the DFT code's r²SCAN+rVV10. Only the shift depends on structures that a learned potential relaxed."]}, "run_times": {"this_property": ["HSE06 single point with band energies (20 atoms, 20 k-points, bands at 9 k-points): 53 s on 16 vCPUs (AMD EPYC).", "r²SCAN+rVV10 single point with independent-particle optics, 2 runs (20 atoms, 40 k-points): 21 s (1 k-point for the optics, 35 empty bands) and 9.0 min (92 empty bands) on 16 vCPUs (AMD EPYC).", "Together these used 2.7 vCPU-hours."]}}